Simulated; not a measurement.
{"formula": "CaAl2O4", "space_group": "Pnma", "property": "refractive index and optical absorption", "method": {"name": "r²SCAN by independent particles, moved to HSE06's gap, without excitons, local fields, phonons or spin–orbit coupling", "program": "dft", "known_error": "In our tests on 54 crystals with direct gaps over 1.2 eV, it missed the refractive index measured below the gap by 3% on average, while Abbe numbers were about a quarter too high, and absorption near the edge was often only half the measured."}, "notes": ["The onsets share the error of HSE06's gap. In our tests on 19 crystals other than halides to which it gave over 6 eV, HSE06 missed the measured gap, mostly an edge of absorption, by 0.65 eV on average, and was usually too narrow.", "The remaining notes are on the crystal's structure and ground state.", "The measured crystal that matches it was made under high pressure, and may be only metastable at normal pressure.", "A real form can lie above another if it is made at high pressure or temperature. DFT can also misrank two forms, as r²SCAN puts rutile above anatase, and hcp Co above bcc.", "The gap in r²SCAN is typically 20 to 30% too narrow, by our tests."], "caution": "The crystal's structure or ground state is in some doubt; see the notes after the results.", "structure": {"cell": {"a": 8.906, "b": 2.867, "c": 10.312}, "sites": [["Ca", "4c", 0.2421, 0.25, 0.1559], ["Al", "4c", 0.0617, 0.25, 0.3891], ["Al", "4c", 0.0814, 0.25, 0.8973], ["O", "4c", 0.0774, 0.25, 0.5719], ["O", "4c", 0.2967, 0.25, 0.8466], ["O", "4c", 0.3857, 0.25, 0.5196], ["O", "4c", 0.4738, 0.25, 0.2845]], "relaxed_in": "r²SCAN", "starting_structure": "a measured one from the Crystallography Open Database"}, "values": {"refractive_index_at_long_wavelengths": 1.77, "electronic_permittivity": 3.13, "refractive_index_at_589_nm": 1.78, "refractive_index_at_589_nm_by_polarisation": {"along a": 1.79, "along b": 1.78, "along c": 1.78}, "birefringence_at_long_wavelengths": 0.009, "birefringence_at_589_nm": 0.009, "abbe_number": 77, "onset_of_direct_absorption_at_1_per_μm_eV": 7.25, "onset_above_band_gap_eV": 0.5, "onset_of_direct_absorption_at_10_per_μm_eV": 8.25, "direct_absorption_at_589_nm_per_μm": 0, "efficiency_of_an_ideal_solar_cell_0.5_μm_thick_by_direct_absorption_percent": 0.0}, "measured": ["Measured on CaAl2O4 (P21/c): refractive index 1.643 (at 589 nm, single value).", "Measured on CaAl2O4 (P21/c): refractive index 1.643 (at 589 nm).", "Measured on CaAl2O4 (P21/c): size of the birefringence 0.02 (single crystal, at 589 nm)."], "ground_state": {"method": "r²SCAN", "program": "dft", "energy_above_hull_meV_per_atom": 31, "magnetic_order": "none"}, "notes_on_the_results": {"notes": ["Every transition is moved up by 1.28 eV, which makes the least direct gap 6.75 eV, as in HSE06. That is also its band gap.", "The transition across r²SCAN's least direct gap, at Γ, is forbidden or nearly so: its Kane energy 2|p|²/m is under 0.01 eV. The first transition at that point whose mean Kane energy is 1 eV or more lies 1.07 eV higher.", "Direct absorption that is under 1 per μm, but can still matter in a thick piece, begins at the least direct gap of 6.75 eV.", "Some polarisation reaches 1 per μm at 7.19 eV, and at 7.53 eV all of them do, a spread of 0.34 eV. By axis, it is first reached at 7.19 eV along a, 7.53 eV along b and 7.22 eV along c.", "Up to 14 eV, the mean ε₂, smoothed, has a peak of 5.6 at 10.8 eV.", "The remaining notes are on the crystal's structure and ground state.", "The crystal lies 31 meV per atom above another structure of this formula, one from the Materials Project in space group P2_1/m."]}, "run_times": {"this_property": ["HSE06 single point (28 atoms, 24 k-points): 37 s on 16 vCPUs (AMD EPYC).", "r²SCAN single point with independent-particle optics, 2 runs (28 atoms, 64 k-points): 13 s (1 k-point for the optics, 65 empty bands) and 5.5 min (86 empty bands) on 4 vCPUs (AMD EPYC).", "Together these used 33 vCPU-minutes."]}}